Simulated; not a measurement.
{"formula": "RbOs2O6", "space_group": "Fd-3m", "property": "electric field gradients and quadrupole couplings", "method": {"name": "r²SCAN", "program": "dft", "known_error": "These runs use the DFT code's usual PAW data, as the ground state did."}, "notes": ["The gradients are for atoms at rest. Vzz is the tensor's principal value of largest size. A coupling is the size of eQVzz/h, for the isotope's tabulated quadrupole moment Q (Stone, IAEA, INDC(NDS)-0833, 2021).", "Spin–orbit coupling is left out, which can move the gradients at and beside Os. In our tests it moved some heavy elements' by next to nothing, and Bi's in Bi₂Se₃ by over half.", "We haven't compared a gradient at Os with measurement, so the known error doesn't cover it.", "The gradient at Os depends on how its open d shell is filled, which spin–orbit coupling, left out here, can change. In our tests on four salts of Fe with nearly degenerate d orbitals, the splittings were mostly 1.6 to 3 times too large.", "The remaining notes are on the crystal's structure and ground state.", "Without a U, r²SCAN can turn an insulating oxide or halide with moments into a metal.", "The magnetic orders were compared without spin–orbit coupling, which is strong on Os, and can change which is lowest.", "r²SCAN can give a metal moments that are too large, or that the real one lacks, and can choose the wrong order."], "caution": "Some of these results are doubtful; see the notes after them.", "structure": {"origin_choice": 2, "cell": {"a": 10.113}, "sites": [["Rb", "8a", 0.125, 0.125, 0.125], ["Os", "16d", 0.5, 0.5, 0.5], ["O", "48f", 0.434, 0.125, 0.125]], "relaxed_in": "r²SCAN", "starting_structure": "a measured one from the Crystallography Open Database"}, "values": {"sites": {"Rb": {"Vzz_1e21_V_per_m2": -2.19, "asymmetry": 0.92, "isotope": "87Rb", "quadrupole_coupling_size_MHz": 7.07, "highest_NQR_line_MHz": 4.01}, "Os": {"Vzz_1e21_V_per_m2": -8.52, "asymmetry": 0.27, "Vzz_axis": "along ⟨111⟩", "isotope": "189Os", "quadrupole_coupling_size_MHz": 177, "highest_NQR_line_MHz": 89.7}, "O": {"Vzz_1e21_V_per_m2": 7.26, "asymmetry": 0.33, "isotope": "17O", "quadrupole_coupling_size_MHz": 4.49, "highest_NQR_line_MHz": 1.32}}}, "ground_state": {"method": "r²SCAN", "program": "dft", "energy_above_hull_meV_per_atom": 0, "magnetic_order": "antiferromagnetic"}, "notes_on_the_results": {"notes": ["By Löwdin's projections in the DFT code, Os's d orbitals hold 5.70 electrons, and dxy + dx²−y² − (dxz + dyz)/2 − dz² is −0.07, with z along the axis of Vzz. These counts move charge from anions to cations, so they compare only between sites with like neighbours, and to about 0.03 electron. A positive imbalance makes Vzz more positive, but uneven p orbitals, which aren't counted, often outweigh it.", "At Rb and O, a coarser mesh of k-points may change the gradient by up to a quarter, or by 0.04 × 10²¹ V/m² where it is small.", "The gradients are those of the magnetic state, whose order, uneven filling of the orbitals or slight distortion can give a site a gradient or an asymmetry that the structure's symmetry forbids. Where it makes a site's atoms differ, the largest is given. Vzz runs from +5.74 to +7.26 at O. An NQR line leaves out the hyperfine field of that order, which would split it.", "Where the asymmetry is near 1, Vzz's sign and axis say little.", "The remaining notes are on the crystal's structure and ground state.", "In its magnetic order, a distortion shifts atoms by up to 0.08 Å, which is averaged out in the structure that is given.", "Spin–orbit coupling takes the ground state's density of states at the Fermi level from 0.25 to 0.33 per eV per atom."]}, "run_times": {"this_property": ["r²SCAN single point with electric field gradients (36 atoms, 245 k-points, spin-polarised): 54 s on 16 vCPUs (Intel Xeon).", "r²SCAN single point with electric field gradients on a coarser k-mesh as a check (36 atoms, 96 k-points, spin-polarised): 3.5 min on 4 vCPUs (Intel Xeon).", "r²SCAN single point (36 atoms, 245 k-points, spin-polarised): 2.4 min on 16 vCPUs (AMD EPYC).", "Together these used 67 vCPU-minutes."]}}